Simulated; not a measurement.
{"formula": "Mg3In13", "space_group": "Amm2", "property": "electric field gradients and quadrupole couplings", "method": {"name": "r²SCAN", "program": "dft", "known_error": "In our tests on 74 crystals, 83 quadrupole couplings of various elements lay typically 10% from the measured ones, and within 25% four times in five, though small ones can be far off."}, "notes": ["The gradients are for atoms at rest. Vzz is the tensor's principal value of largest size. A coupling is the size of eQVzz/h, for the isotope's tabulated quadrupole moment Q (Stone, IAEA, INDC(NDS)-0833, 2021). A site's number counts its element's sites in the structure's order.", "Spin–orbit coupling is left out, which can move the gradients at and beside In. In our tests it moved some heavy elements' by next to nothing, and Bi's in Bi₂Se₃ by over half."], "caution": "Some of these results are doubtful; see the notes after them.", "structure": {"cell": {"a": 9.401, "b": 9.281, "c": 9.136}, "sites": [["Mg", "2a", 0, 0, 0], ["Mg", "4c", 0.2537, 0, 0.263], ["In", "2a", 0, 0, 0.5009], ["In", "2b", 0.5, 0, 0.0163], ["In", "2b", 0.5, 0, 0.5164], ["In", "4c", 0.2408, 0, 0.754], ["In", "4d", 0, 0.2377, 0.2521], ["In", "4e", 0.5, 0.2478, 0.2657], ["In", "8f", 0.2452, 0.2423, 0.0076]], "relaxed_in": "r²SCAN", "starting_structure": "a calculated one from the Alexandria database"}, "values": {"sites": {"Mg1": {"Vzz_1e21_V_per_m2": 0.08, "asymmetry": 0.52, "isotope": "25Mg", "quadrupole_coupling_size_MHz": 0.371, "highest_NQR_line_MHz": 0.106}, "Mg2": {"Vzz_1e21_V_per_m2": 0.06, "asymmetry": 0.98, "isotope": "25Mg", "quadrupole_coupling_size_MHz": 0.286, "highest_NQR_line_MHz": 0.076}, "In1": {"Vzz_1e21_V_per_m2": 2.43, "asymmetry": 0.38, "Vzz_axis": "along b", "isotope": "115In", "quadrupole_coupling_size_MHz": 45.4, "highest_NQR_line_MHz": 7.48}, "In2": {"Vzz_1e21_V_per_m2": -0.93, "asymmetry": 0.54, "Vzz_axis": "along c", "isotope": "115In", "quadrupole_coupling_size_MHz": 17.4, "highest_NQR_line_MHz": 2.84}, "In3": {"Vzz_1e21_V_per_m2": -2.51, "asymmetry": 0.53, "Vzz_axis": "along c", "isotope": "115In", "quadrupole_coupling_size_MHz": 46.8, "highest_NQR_line_MHz": 7.62}, "In4": {"Vzz_1e21_V_per_m2": -3.41, "asymmetry": 0.35, "Vzz_axis": "at 13° to its shortest bond (to Mg)", "isotope": "115In", "quadrupole_coupling_size_MHz": 63.6, "highest_NQR_line_MHz": 10.5}, "In5": {"Vzz_1e21_V_per_m2": -3.56, "asymmetry": 0.21, "Vzz_axis": "towards a neighbouring Mg", "isotope": "115In", "quadrupole_coupling_size_MHz": 66.5, "highest_NQR_line_MHz": 11.0}, "In6": {"Vzz_1e21_V_per_m2": 1.44, "asymmetry": 0.53, "Vzz_axis": "at 60° to its shortest bond (to In)", "isotope": "115In", "quadrupole_coupling_size_MHz": 26.8, "highest_NQR_line_MHz": 4.36}, "In7": {"Vzz_1e21_V_per_m2": -5.01, "asymmetry": 0.04, "Vzz_axis": "at 49° to its shortest bond (to In)", "isotope": "115In", "quadrupole_coupling_size_MHz": 93.6, "highest_NQR_line_MHz": 15.6}}}, "ground_state": {"method": "r²SCAN", "program": "dft", "energy_above_hull_meV_per_atom": 23, "magnetic_order": "none"}, "notes_on_the_results": {"notes": ["At In1, a coarser mesh of k-points changes the gradient by 10%.", "At In2, a coarser mesh of k-points changes the gradient by 14%.", "At In3, a coarser mesh of k-points changes the gradient by 10%.", "At In4, a coarser mesh of k-points changes the gradient by 5%.", "At In5, a coarser mesh of k-points changes the gradient by 7%.", "At In6, a coarser mesh of k-points changes the gradient by 15%.", "By Löwdin's projections, In4's p orbital along the axis of Vzz holds 0.67 electrons, and the two across it 0.56 each on average; In5's p orbital along the axis of Vzz holds 0.84 electrons, and the two across it 0.66 each on average; In7's p orbital along the axis of Vzz holds 0.82 electrons, and the two across it 0.61 each on average. These counts move charge from anions to cations, so they compare only between sites with like neighbours, and to about 0.03 electron. In our tests such counts followed large changes of a gradient, but not always those of about 10%.", "At Mg1 and Mg2, a coarser mesh of k-points may change the gradient by up to a quarter, or by 0.04 × 10²¹ V/m² where it is small.", "Where the asymmetry is near 1, Vzz's sign and axis say little.", "The remaining notes are on the crystal's structure and ground state.", "Another structure of this formula, one built by analogy with a form of Mg₃CdIn₁₂, in space group P4/mmm, lies 7 meV per atom below the crystal."]}, "run_times": {"this_property": ["r²SCAN single point with electric field gradients, 2 runs (16 atoms): 43 s (216 k-points) and 51 s (500 k-points) on 16 vCPUs (Intel Xeon).", "r²SCAN single point (16 atoms, 216 k-points): 22 s on 16 vCPUs (AMD EPYC).", "Together these used 31 vCPU-minutes."]}}